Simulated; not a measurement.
{"formula": "Zr5Ge3N", "space_group": "P6_3/mcm", "property": "relaxed structure and formation energy", "method": {"name": "r²SCAN", "program": "dft", "known_error": "On alloys and other crystals with few anions or none in our tests, it missed measured formation enthalpies by 0.05 eV per atom and volumes by 1.5% on average. Its competing phases and elements may have used one too. Put on one zero, their energies agreed within 0.13 meV per atom in nine of ten, but about one magnetic run in fifty ended in another state."}, "notes": ["A learned potential took the relaxation's first steps, and DFT finished it. No distortion of lower symmetry was looked for, except any that an order of spins or orbitals brings, so the crystal may be unstable against one.", "The hull is built from a list of measured and predicted phases of these elements, in the same method. Most of those were relaxed by a learned potential and then loosely by DFT, which in a few left the potential's cell as it was.", "In our tests the cohesive energies of 22 transition metals missed by 0.4 eV per atom on average, and a compound carries its elements' errors in proportion.", "The states at the Fermi level are averaged over about 0.1 eV.", "A label such as Zr1 counts that element's sites, in the structure's order.", "The formation energy is relative to ω-Zr (lower in r²SCAN than its usual form), diamond Ge and N₂ molecules.", "Our list of phases has no other structure of this formula, so none was compared."], "values": {"formation_energy_eV_per_atom": -1.178, "energy_above_hull_meV_per_atom": 0, "cohesive_energy_eV_per_atom": 6.16, "band_gap_eV": 0.0, "states_at_fermi_level_per_eV_per_atom": 0.39, "unenhanced_sommerfeld_coefficient_mJ_per_K2_per_mol_of_atoms": 0.91, "density_g_per_cm3": 7.29, "volume_Å3_per_atom": 17.41, "magnetic_order": "none", "dimensions_of_bonding": 3, "is_polar": false, "nearest_neighbours_Å": {"Zr–N": 2.33, "Zr–Ge": 2.81}, "neighbours": {"Zr1": "6 Ge at 2.81 Å and 8 Zr (2 at 2.83 and 6 at 3.45 Å)", "Zr2": "2 N at 2.33 Å (75° apart), 5 Ge (2 at 2.81, 1 at 2.91 and 2 at 3.15 Å) and 10 Zr (2 at 3.21, 4 at 3.38 and 4 at 3.45 Å)", "Ge": "9 Zr (6 at 2.81, 1 at 2.91 and 2 at 3.15 Å)", "N": "6 Zr at 2.33 Å [NZr₆ octahedron, angles 87 to 93°]"}, "shortest_distances_of_other_pairs_Å": {"Ge–Ge": 3.22}, "lowest_mixture_of_other_formulas": [{"formula": "Zr5Ge4", "space_group": "P4_12_12", "share_of_atoms": 0.667, "formation_energy_eV_per_atom": -0.921, "structure_is_from": "the Materials Project"}, {"formula": "Zr3GeN", "space_group": "Cmcm", "share_of_atoms": 0.185, "formation_energy_eV_per_atom": -1.303, "structure_is_from": "Alexandria"}, {"formula": "ZrN", "space_group": "P6_3/mmc", "share_of_atoms": 0.148, "formation_energy_eV_per_atom": -1.953, "structure_is_from": "our own calculations"}], "energy_above_that_mixture_meV_per_atom": -33}, "structure": {"cell": {"a": 7.997, "c": 5.66}, "sites": [["Zr", "4d", "1/3", "2/3", 0], ["Zr", "6g", 0.2317, 0, 0.25], ["Ge", "6g", 0.596, 0, 0.25], ["N", "2b", 0, 0, 0]], "relaxed_in": "r²SCAN", "before_relaxation": {"source": "a guess, made by putting other elements into another crystal's structure, and relaxing or resizing it with learned potentials", "space_group": "P6_3/mcm", "cell": {"a": 7.997, "c": 5.67}, "sites": [["Zr", "4d", "1/3", "2/3", 0], ["Zr", "6g", 0.2302, 0, 0.25], ["Ge", "6g", 0.5949, 0, 0.25], ["N", "2b", 0, 0, 0]]}}, "notes_on_the_results": {"notes": ["The ZrN in the mixture lies 16 meV per atom below a measured form, which is in space group Fm-3m (COD 1538058).", "The relaxed crystal is itself among the listed phases, one built by analogy with a form of Zr₅Sn₃N.", "No lower state came from starting with parallel or opposed spins."]}, "run_times": {"relaxation_and_ground_state": ["The learned potential PET-MAD, first guess at the structure, which DFT may not use (18 atoms): 12 s on 4 vCPUs (AMD EPYC).", "r²SCAN single point, 4 runs (18 atoms): from 13 s (175 k-points, light settings) to 29 s (36 k-points, spin-polarised) on 4 vCPUs (AMD EPYC), summing to 72 s.", "r²SCAN single point, 9 runs: from 11 s (18 atoms, 441 k-points) to 51 s (36 atoms, 126 k-points, spin-polarised, light settings) on 16 vCPUs (AMD EPYC), summing to 3.8 min.", "r²SCAN relaxation (18 atoms, 175 k-points, 5 steps): 11 s on 16 vCPUs (AMD EPYC).", "r²SCAN single point with band energies (18 atoms, 175 k-points, bands at 96 k-points): 15 s on 16 vCPUs (AMD EPYC).", "Together these used 73 vCPU-minutes."]}}